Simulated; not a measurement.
{"formula": "C13H11Cl2CuN3OS", "space_group": "P-1", "property": "effective masses", "method": {"name": "r²SCAN+rVV10 without spin–orbit coupling or phonons, as the bare bands' conductivity masses, averaged over each edge's carriers at 300 K", "program": "The DFT code and BoltzTraP2 26.3.1"}, "notes": ["A carrier's mass is the harmonic mean over directions.", "The distance to the next band is the least at one k-point, among the states within 0.1 eV of the edge.", "A density-of-states mass is that of one band with both spins which would hold as many carriers.", "The moments are held in their order, which a real crystal may have lost at 300 K. Another order, even of nearly the same energy, can halve or double a heavy mass.", "Values are capped at 50 mₑ. A heavier mass is only rough, and the interpolation's noise can make it far too light.", "Coordinates of k are in the reciprocal axes of the conventional cell.", "The remaining notes are on the crystal's structure and ground state.", "r²SCAN binds monovalent Cu in halides too weakly against divalent Cu and the metal, by 0.3 to 0.5 eV for each Cu atom in our tests against measurement. So it makes the real CuCl, CuBr and CuI unstable, and halides with less Cu too stable.", "Without a U, the gap in r²SCAN+rVV10 of a compound with moments on an open d shell can be several times too narrow.", "r²SCAN+rVV10 can choose the wrong magnetic order, or give one to a crystal that really has none."], "caution": "Some of these results are doubtful; see the notes after them.", "values": {"electron_mass_mₑ": 13, "electron_masses_by_direction_mₑ": {"at 2° from b": 6.0, "at 14° from the normal to the ab plane": 22, "at 20° from a": "over 50"}, "electron_density_of_states_mass_mₑ": 7.0, "effective_density_of_conduction_states_at_300_K_per_cm3": 4.6e+20, "conduction_bottom_at": "near k = (0.17, −0.45, 0.59)", "distance_to_the_next_conduction_band_of_its_spin_eV": 0.0, "distance_to_the_conduction_bottom_of_the_other_spin_eV": 1.63, "hole_mass_mₑ": 6.7, "hole_masses_by_direction_mₑ": {"along a": 2.4, "at 7° from c": 32, "at 7° from the normal to the ac plane": "over 50"}, "hole_density_of_states_mass_mₑ": 4.3, "effective_density_of_valence_states_at_300_K_per_cm3": 2.3e+20, "valence_top_at": "Γ", "distance_to_the_next_valence_band_of_its_spin_eV": 0.1, "distance_to_the_valence_top_of_the_other_spin_eV": 0.13}, "structure": {"cell": {"a": 7.615, "b": 9.152, "c": 11.239, "alpha": 108.93, "beta": 91.65, "gamma": 105.39}, "sites": [["Cu", "2i", 0.3332, 0.2449, 0.1125], ["C", "2i", 0.0478, 0.4954, 0.7037], ["C", "2i", 0.0889, 0.5873, 0.8313], ["C", "2i", 0.2252, 0.0037, 0.4731], ["C", "2i", 0.2082, 0.0543, 0.6016], ["C", "2i", 0.1868, 0.4506, 0.637], ["C", "2i", 0.2812, 0.8577, 0.0814], ["C", "2i", 0.2699, 0.6378, 0.8861], ["C", "2i", 0.2921, 0.8719, 0.419], ["C", "2i", 0.3138, 0.8092, 0.2831], ["C", "2i", 0.2554, -0.0264, 0.6769], ["C", "2i", 0.3404, 0.7915, 0.496], ["C", "2i", 0.3215, 0.842, 0.6238], ["C", "2i", 0.3642, 0.5082, 0.6986], ["O", "2i", 0.349, 0.6809, 0.2357], ["N", "2i", 0.2893, 0.902, 0.2101], ["N", "2i", 0.3144, 0.7189, 0.0184], ["N", "2i", 0.4074, 0.6053, 0.8205], ["H", "2i", 0.0161, 0.3811, 0.1109], ["H", "2i", 0.0917, 0.5418, 0.3416], ["H", "2i", 0.1846, 0.0678, 0.4166], ["H", "2i", 0.1574, 0.157, 0.6437], ["H", "2i", 0.27, 1.0125, 0.2536], ["H", "2i", 0.1603, 0.3752, 0.5377], ["H", "2i", 0.2416, 0.0144, 0.777], ["H", "2i", 0.3514, 0.6578, 0.073], ["H", "2i", 0.3941, 0.6905, 0.4543], ["H", "2i", 0.3612, 0.7807, 0.6831], ["H", "2i", 0.5212, 0.5174, 0.3499], ["S", "2i", 0.2304, 0.9742, 1.0014], ["Cl", "2i", 0.2383, 0.2583, 0.2994], ["Cl", "2i", 0.2545, 0.3102, 0.9499]], "relaxed_in": "r²SCAN+rVV10", "starting_structure": "a measured one from the Crystallography Open Database"}, "ground_state": {"method": "r²SCAN+rVV10", "program": "dft", "energy_above_hull_meV_per_atom": 259, "magnetic_order": "ferromagnetic", "kind_of_order_is_decided_in_this_method": false}, "notes_on_the_results": {"notes": ["Electrons, whose edge lies at a point near k = (0.17, −0.45, 0.59): 6.03 mₑ at 2° from b, 22.1 at 14° from the normal to the ab plane and 57 at 20° from a, with a harmonic mean of 13.1. Their density-of-states mass, that of one band with both spins which would hold as many carriers as all their valleys do, is 6.97 mₑ. At the edge's own wavevector, the next band of its spin lies 0.07 eV higher. Among the states within 0.1 eV of the edge, that vertical distance falls to zero. The other spin's edge lies about 1.63 eV higher.", "Holes, whose edge lies at Γ: 2.43 mₑ along a, 31.5 at 7° from c and 120 at 7° from the normal to the ac plane, with a harmonic mean of 6.65. Their density-of-states mass, that of one band with both spins which would hold as many carriers as all their valleys do, is 4.35 mₑ. At the edge's own wavevector, the next band of its spin lies 0.20 eV lower. Among the states within 0.1 eV of the edge, that vertical distance falls to about 0.10 eV. The other spin's edge lies about 0.13 eV lower.", "HSE06 puts the valence top at zone-boundary point k = (0, 0.5, 0), so the holes' masses may differ from these.", "The gap of these bands, 0.90 eV, is well under HSE06's, 2.25, but HSE06 can overstate the gaps of such compounds, so either may be the nearer.", "The remaining notes are on the crystal's structure and ground state.", "The crystal's relaxation moved far from the starting structure.", "Its volume ends 6% smaller than in the measured structure from which it began. The calculation leaves out thermal and zero-point expansion.", "The magnetic order is undecided, since the lowest states are too close to rank with confidence.", "The gap depends on the order: in r²SCAN+rVV10 and on the same k-points, another state, with opposed spins and no net moment, has a gap that is 0.10 eV wider."], "on_the_method": {"known_error": "We have no test on magnets or on crystals of molecules or on bands as narrow as its electrons' and holes', whose masses depend strongly on the functional, and whose real carriers often hop as small polarons."}}, "run_times": {"this_property": ["r²SCAN+rVV10 single point with band energies, 5 runs (64 atoms, 64 k-points, spin-polarised): from 1.8 min (bands at 1 k-point) to 4.3 min (bands at 320 k-points) on 16 vCPUs (Intel Xeon), summing to 16 min.", "BoltzTraP2, band interpolation and Boltzmann transport (64 atoms, 12 bands, 307 irreducible k-points): 4 s on 4 vCPUs (AMD EPYC).", "Together these used 4.2 vCPU-hours."]}}